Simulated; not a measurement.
{"formula": "Sc2Ni2Sn", "space_group": "P4/mbm", "property": "relaxed structure and formation energy", "method": {"name": "r²SCAN", "program": "dft", "known_error": "On alloys and other crystals with few anions or none in our tests, it missed measured formation enthalpies by 0.05 eV per atom and volumes by 1.5% on average. Its competing phases and elements may have used one too. Put on one zero, their energies agreed within 0.13 meV per atom in nine of ten, but about one magnetic run in fifty ended in another state."}, "notes": ["A learned potential took the relaxation's first steps, and DFT finished it. No distortion of lower symmetry was looked for, except any that an order of spins or orbitals brings, so the crystal may be unstable against one.", "The values with spin–orbit coupling rest on a further run, with no atom moved. All the others leave it out.", "The hull is built from a list of measured and predicted phases of these elements, in the same method. Most of those were relaxed by a learned potential and then loosely by DFT, which in a few left the potential's cell as it was.", "In our tests the cohesive energies of 22 transition metals missed by 0.4 eV per atom on average, and a compound carries its elements' errors in proportion.", "The states at the Fermi level are averaged over about 0.1 eV.", "r²SCAN puts grey tin, the reference for Sn, about 0.1 eV per atom too far below white tin, the metal (against the real difference in Mehl et al., arXiv:2010.07168). So a metal's formation energy can be about 0.1 eV too high for each Sn atom, as our fit to measured intermetallics also finds, with a wide scatter. That changes its energy above the hull only where elemental Sn is a competing phase."], "caution": "Some of these results are doubtful; see the notes after them.", "values": {"formation_energy_eV_per_atom": -0.595, "energy_above_hull_meV_per_atom": 12, "cohesive_energy_eV_per_atom": 4.72, "band_gap_eV": 0.0, "states_at_fermi_level_per_eV_per_atom": 0.7, "unenhanced_sommerfeld_coefficient_mJ_per_K2_per_mol_of_atoms": 1.65, "density_g_per_cm3": 6.44, "volume_Å3_per_atom": 16.82, "magnetic_order": "none", "formation_energy_with_spin_orbit_eV_per_atom": -0.594, "band_gap_with_spin_orbit_eV": 0.0, "states_at_fermi_level_with_spin_orbit_per_eV_per_atom": 0.7, "dimensions_of_bonding": 3, "is_polar": false, "nearest_neighbours_Å": {"Ni–Ni": 2.48, "Sc–Ni": 2.67, "Ni–Sn": 2.8}, "neighbours": {"Sc": "6 Ni (2 at 2.67 and 4 at 2.69 Å), 4 Sn at 3.12 Å and 3 Sc (2 at 3.36 and 1 at 3.39 Å)", "Ni": "1 Ni at 2.48 Å, 6 Sc (2 at 2.67 and 4 at 2.69 Å) and 2 Sn at 2.80 Å", "Sn": "4 Ni at 2.80 Å, 8 Sc at 3.12 Å and 2 Sn at 3.36 Å"}, "lowest_mixture_of_other_formulas": [{"formula": "ScNi2", "space_group": "Fd-3m", "share_of_atoms": 0.4, "formation_energy_eV_per_atom": -0.488, "structure_is_from": "the Materials Project"}, {"formula": "Sc3Ni4Sn3", "space_group": "P3m1", "share_of_atoms": 0.333, "formation_energy_eV_per_atom": -0.634, "structure_is_from": "our own calculations"}, {"formula": "Sc5Sn3", "space_group": "P6_3/mcm", "share_of_atoms": 0.267, "formation_energy_eV_per_atom": -0.753, "structure_is_from": "the Materials Project"}], "energy_above_that_mixture_meV_per_atom": 12}, "measured": ["Measured at an unlisted temperature: a = 7.093 Å and c = 3.380 Å (Inorganic Materials (USSR) 30, 928, 1994; COD 1539766). The relaxed volume is 1.1% smaller. In the measured cell, the relaxed fractional coordinates put every atom within 0.05 Å of its measured place.", "Measured: volume 17.00 Å³/atom (diffraction)."], "structure": {"cell": {"a": 7.08, "c": 3.356}, "sites": [["Sc", "4g", 0.1693, 0.6693, 0], ["Ni", "4h", 0.3762, 0.8762, 0.5], ["Sn", "2b", 0, 0, 0.5]], "relaxed_in": "r²SCAN", "before_relaxation": {"source": "a measured one from the Crystallography Open Database", "space_group": "P4/mbm", "cell": {"a": 7.093, "c": 3.38}, "sites": [["Sc", "4g", 0.1651, 0.6651, 0], ["Ni", "4h", 0.3766, 0.8766, 0.5], ["Sn", "2b", 0, 0, 0.5]]}}, "notes_on_the_results": {"notes": ["The formation energy is relative to hcp Sc (ferromagnetic in r²SCAN, unlike the real metal; the moments lower it by about 40 meV per atom), ferromagnetic fcc Ni and grey Sn.", "Learned potentials relaxed some other structures of this formula and put them higher, and DFT didn't calculate them, so one may still be lower. The nearest is in space group Immm, and is estimated to lie about 30 meV per atom higher.", "The relaxed crystal is itself among the listed phases, one from the Materials Project, and the Materials Project or the COD lists a sample in its space group.", "No lower state came from starting with parallel or opposed spins."]}, "run_times": {"relaxation_and_ground_state": ["r²SCAN single point, 11 runs: from 10 s (10 atoms, 72 k-points, spin-polarised) to 55 s (10 atoms, 192 k-points, spin-polarised, light settings) on 4 vCPUs, summing to 4.5 min.", "r²SCAN relaxation, 2 runs (10 atoms, 4 steps): 11 s (216 k-points) and 19 s (500 k-points) on 4 vCPUs (AMD EPYC 9R45).", "r²SCAN single point with band energies (10 atoms, 252 k-points, bands at 148 k-points): 21 s on 4 vCPUs (AMD EPYC).", "r²SCAN single point with density of states (10 atoms, 108 k-points, 864-point k-mesh for the density of states): 18 s on 4 vCPUs (Intel Xeon Platinum 8488C).", "r²SCAN+SOC single point with density of states (10 atoms, 108 k-points, 864-point k-mesh for the density of states): 54 s on 4 vCPUs (Intel Xeon 6975P-C).", "Together these used 26 vCPU-minutes."]}}